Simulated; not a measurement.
{"formula": "WSe2", "space_group": "P6_3/mmc", "property": "a dopant's or impurity's charge states, levels and formation energy", "of": {"defect": "interstitial Ar"}, "series": ["Guests between the atoms in WSe2 (P6_3/mmc)", "Ar between the atoms in different crystals"], "results": {"r²SCAN+rVV10": {"method": {"name": "r²SCAN+rVV10 supercell at one k-point, searched from several starting structures in PBEsol, corrected for its size, and set against HSE06's band edges, with the energies of the states that are stable or nearly so from a larger supercell of 114 atoms at four k-points", "program": "VASP 6.6.1 for the supercells and the alignment of the band edges, and our DFT code for the host's permittivities, gap in HSE06 and competing phases, with our own scripts for the search, the relaxations and the size correction", "known_error": "As it's run here, against 10 measured levels of interstitials (all in Si or Ge), this method was 0.08 eV off on average, or 7% of the gap (18% at worst), where guessing mid-gap is 27% off. Any that it didn't find in the gap (2) count as at its edge. That passed our mark. The tests of the method as it's run here weren't blind: the calculation, and our rules for which values count, were refined after results on those cases had been seen, though nothing was fitted to them. Formation energies were checked only for 8 interstitial 3d metals in Si, and were 0.43 eV (16%) from measured ones on average, and mostly too low.", "formation_energies": "They are VASP's, all lowered by 0.03 eV, which is our DFT code's difference from it on single points at a charge of 0, each with its own elements. That is because VASP's PAW files here are lighter."}, "values": {"host_band_gap_in_HSE06_eV": 1.5, "stable_charges": [0], "transition_levels": [], "formation_energy_with_fermi_level_at_valence_band_top_eV": {"0": 3.6}, "formation_energy_with_fermi_level_in_mid_gap_eV": 3.6, "growth_for_these_energies": {"favours_the_defect": "most", "chemical_potentials_from_elements_at_0_K_eV": {"Ar": 0.0}, "in_equilibrium_with": ["elemental Ar"]}}, "bader_charges": {"method": "Bader's partition of r²SCAN+rVV10's density in our DFT code, on VASP's structures and spins, in units of e. They are usually much smaller than formal charges.", "by_the_cell's_charge": {"0": {"guest": -0.05, "nearest_neighbours": [{"element": "Se", "count": 6, "mean_charge": -0.58, "in_the_perfect_crystal": -0.59}]}}}, "second_code": {"method": "Our DFT code repeated the stable states in r²SCAN+rVV10 as single points on VASP's structures and spins, with its own PAW files and its own energies of the elements. It then searched each for a lower electronic state, with the spin free and the atoms held. The structures, the band edges, any change in a larger supercell and any hydrogen-like estimate are taken from the first calculation, so those aren't checked.", "formation_energy_from_the_elements_in_mid_gap": {"VASP_eV": 3.63, "dft_eV": 3.6, "difference_as_percent": -0.8}, "search_by_charge": {"0": "It found no state more than 0.05 eV lower."}}}, "HSE06": {"method": {"name": "HSE06 supercell at one k-point, with the atoms relaxed from where r²SCAN+rVV10 left them after a search in PBEsol, and corrected for its size, with r²SCAN+rVV10's changes of energy in a larger supercell of 114 atoms at four k-points", "program": "Our DFT code, after the semilocal runs in VASP 6.6.1, with our own scripts for the search, the relaxations and the size correction", "known_error": "As it's run here, against 9 measured levels of interstitials (all in Si or Ge), this method was 0.13 eV off on average, or 12% of the gap (28% at worst), where guessing mid-gap is 26% off. Any that it didn't find in the gap (2) count as at its edge. That missed our pass mark, since it lacked over a fifth of the levels. It gave no value for 1 more. The tests of the method as it's run here weren't blind: the calculation, and our rules for which values count, were refined after results on those cases had been seen, though nothing was fitted to them."}, "values": {"host_band_gap_eV": 1.51, "stable_charges": [0], "transition_levels": []}}, "DD-RSH-CAM": {"method": {"name": "DD-RSH-CAM supercell at one k-point, with the atoms relaxed from where r²SCAN+rVV10 left them after a search in PBEsol, and corrected for its size, with r²SCAN+rVV10's changes of energy in a larger supercell of 114 atoms at four k-points", "program": "Our DFT code, after the semilocal runs in VASP 6.6.1, with our own scripts for the search, the relaxations and the size correction", "known_error": "As it's run here, against 9 measured levels of interstitials (all in Si or Ge), this method was 0.23 eV off on average, or 20% of the gap (54% at worst), and mostly too high, where guessing mid-gap is 26% off. Any that it didn't find in the gap (2) count as at its edge. That missed our pass mark, since it lacked over a fifth of the levels. It gave no value for 1 more. The tests of the method as it's run here weren't blind: the calculation, and our rules for which values count, were refined after results on those cases had been seen, though nothing was fitted to them."}, "values": {"host_band_gap_eV": 1.51, "stable_charges": [0], "transition_levels": []}}}, "agreement": "The functionals r²SCAN+rVV10, HSE06 and DD-RSH-CAM agree that this defect stays neutral, with no donor or acceptor level. These results aren't independent: the hybrids start from r²SCAN+rVV10's structures and spins, or from each other's, and try no other charge, and r²SCAN+rVV10 takes HSE06's band edges.", "formation_energy_from_the_elements_in_mid_gap": {"about": "The guest comes from its element at 0 K, and any atom that it replaces returns to its own, so no compound limits their chemical potentials. The Fermi level is in the middle of HSE06's gap, and each method has its own lowest charge there. The elements have r²SCAN's structures and magnetic orders in each method, but for weak moments and moves worth under 0.05 eV, and any change that r²SCAN found in a larger supercell is added in each. Unless it's noted otherwise, the r²SCAN and rev-vdW-DF2 values are VASP's, shifted by our DFT code's difference from it on single points in r²SCAN. The HSE06 value comes from the same code and supercells as its levels, with no dispersion forces. The rev-vdW-DF2 value comes from single points in VASP on r²SCAN's structures and spins, at each charge within 0.5 eV of the lowest in r²SCAN. HSE06's and rev-vdW-DF2's formation energies haven't been checked against measurements.", "r²SCAN+rVV10": {"program": "VASP, shifted towards our DFT code", "charge": 0, "energy_eV": 3.6}, "HSE06": {"program": "our DFT code", "charge": 0, "energy_eV": 3.85, "by_charge_with_fermi_level_at_valence_band_top_eV": {"0": 3.85}}, "rev-vdW-DF2": {"program": "VASP, shifted towards our DFT code", "charge": 0, "energy_eV": 3.48}, "agreement": {"on_the_sign": "they agree", "spread_eV": 0.37, "spread_as_percent_of_the_mean_size": 10}}, "explaining_quantities": {"about": "These are for the first supercell, and the charges that came out stable, except those whose energy is only an estimate. Each functional relaxes from the last one's structure, and stops once it's predicted to gain under 8 meV more (16 in r²SCAN, after its first step), so distances may be a few hundredths of an Å off its own minimum, or still the last one's. One k-point can split bonds that should be equal, by as much as 6% for a soft centre in a narrow gap, and so a splitting of that size doesn't show a real distortion. A guest's move off its site may be false too. Orbitals are Kohn–Sham ones at the supercell's one k-point, which misses the band edges, and count from that functional's own valence-band top with no correction for the cell's charge, so they aren't transition levels. The nearest atoms needn't all be bonded.", "host_band_edges_on_r²SCAN+rVV10's_structure_with_the_mean_potentials_aligned": {"r²SCAN+rVV10": {"valence_band_top_eV": 0.0, "conduction_band_bottom_eV": 1.12}, "HSE06": {"valence_band_top_eV": -0.2, "conduction_band_bottom_eV": 1.3}}, "host_static_permittivity_in_r²SCAN_principal_values": [6.3, 14.6, 14.6], "r²SCAN+rVV10": {"moments_and_shares": "within VASP's atomic spheres", "by_charge": {"0": {"nearest_atoms_Å": {"Se": [2.76, 2.76, 2.76, 2.76, 2.76, 2.77]}, "largest_move_of_a_host_atom_Å": 0.28, "the_cell's_moment_μB": 0, "highest_filled_orbital": {"eV": -0.17, "percent_on_the_guest": 0}, "lowest_empty_orbital": {"eV": 1.44, "percent_on_the_guest": 0}}}}, "HSE06": {"moments_and_shares": "Hirshfeld's and Voronoi's, in our DFT code", "by_charge": {"0": {"nearest_atoms_Å": {"Se": [2.76, 2.76, 2.76, 2.76, 2.77, 2.77]}, "largest_move_of_a_host_atom_Å": 0.28, "the_cell's_moment_μB": 0, "highest_filled_orbital": {"eV": -0.19, "percent_on_the_guest": 0}, "lowest_empty_orbital": {"eV": 1.87, "percent_on_the_guest": 0}}}}, "DD-RSH-CAM": {"moments_and_shares": "Hirshfeld's and Voronoi's, in our DFT code", "by_charge": {"0": {"nearest_atoms_Å": {"Se": [2.76, 2.76, 2.76, 2.76, 2.77, 2.77]}, "largest_move_of_a_host_atom_Å": 0.28, "the_cell's_moment_μB": 0, "highest_filled_orbital": {"eV": -0.17, "percent_on_the_guest": 0}, "lowest_empty_orbital": {"eV": 1.87, "percent_on_the_guest": 0}}}}}, "structure": {"host": {"relaxed_in": "r²SCAN+rVV10", "relaxed_by": "our DFT code", "cell": {"a": 3.3, "c": 13.151}, "sites": [["W", "2c", "1/3", "2/3", 0.25], ["Se", "4f", "1/3", "2/3", 0.6234]], "starting_structure": "a measured one from the Crystallography Open Database"}, "defect_in_r²SCAN+rVV10": {"supercell_vectors_Å": [[9.9, 0.0, 0.0], [4.95, 8.574, 0.0], [0.0, 0.0, 13.151]], "the_16_nearest_atoms_from_the_guest_by_charge_Å": {"0": [["Se", 0.0, -2.01, 1.89], ["Se", 0.0, 2.01, -1.89], ["Se", -1.74, 1.01, 1.89], ["Se", 1.75, -1.01, -1.89], ["Se", -1.75, -1.01, -1.88], ["Se", 1.75, 1.02, 1.88], ["W", 1.66, -0.95, 3.46], ["W", 0.0, 1.92, 3.46], ["W", -1.66, 0.96, -3.46], ["W", 0.0, -1.91, -3.46], ["W", -1.66, -0.96, 3.47], ["W", 1.67, 0.96, -3.47], ["Se", -3.29, -1.89, 1.77], ["Se", 3.3, -1.89, 1.77], ["Se", -3.29, 1.9, -1.77], ["Se", 3.29, 1.9, -1.77]]}}}, "notes": {"on all the methods": ["Charges from +2 to −2 were calculated, in a supercell of 54 atoms whose images lie 9.9 Å apart. There, at one mean-value k-point, away from Γ, VASP relaxed 28 defect structures with PBEsol, and then, with r²SCAN+rVV10, the best at each charge that the defect held. A relaxation stops, often at its first step in the second functional, once it is predicted to gain under 4 meV more in the first or 8 meV in the second (16 after its first step), and that gain is counted. One that runs out of steps may have up to 50 meV left. The size correction (after Kumagai and Oba) uses a static permittivity of 6.4 to 14.6 by axis. That correction takes the crystal as uniform, and served for the search's comparisons of sites, structures and spins in PBEsol and r²SCAN+rVV10, and for relaxation energies. For the formation energies and levels it was then replaced, in each functional and supercell, by a like correction for a Gaussian charge in a stack of dielectric slabs, one for each layer, with 0.7 Å of vacuum between them and the same overall permittivities. That includes a dipole across the nearest gap between layers, whose size was matched to the far atoms' potentials. None of the tests against measurements used the slabs. Of the structures in PBEsol, 12 began from random places, at a charge of 0, and one of these came to no usable end. Where PBEsol left other forms near the best there, the lowest few were relaxed in r²SCAN+rVV10 too. Last, two in PBEsol began from the best structure of a nearby charge. That stage found no clearly lower state that is counted. Since the first supercell's size can decide between close structures, one more of them, at a charge of 0, was relaxed in r²SCAN+rVV10 in a larger one too. No clearly lower state came of that.", "At a charge of 0, it has 6 Se at 2.76 Å.", "At a charge of +2 at least one starting structure didn't settle, or moved atoms too far out for this cell, and is left out. Each layer's mean position in its plane was held, since in a supercell one defect can make whole layers slide, as it couldn't in a large crystal.", "Only its likeliest places and some random ones were calculated, so a lower one may have been missed.", "A guest that takes a host atom's site, and leaves that atom between the others, can count as this defect too, but the search often misses such forms. The values aren't compared with those of the two as separate defects, which may cost less.", "Only the nearest neighbours are listed, so longer bonds may be left out.", "Every value leaves out spin–orbit coupling, which in r²SCAN+rVV10 narrows the host's gap by 0.08 eV (7%).", "The host was relaxed with its symmetry kept. On a coarser k-mesh that both codes took, VASP's gap with the supercell's PAW files differs from our DFT code's in HSE06 by +0.019 eV (+1.3%), and in DD-RSH-CAM by +0.040 eV (+2.7%).", "DD-RSH-CAM's share of exact exchange comes from the electronic permittivity in r²SCAN, and wasn't made self-consistent. Fitted to the screening in the random-phase approximation on r²SCAN's bands, its inverse range is 1.36 Å⁻¹.", "The search can still miss a lower structure. In 91 settled defects of a random sample, twelve further random starting structures at each charge that they held lowered the least energy at some Fermi level by over 0.1 eV in 11, in r²SCAN's first supercell. The median of those falls was 0.4 eV (17% of the gap), and the largest 1.9 eV. Counting unstable charges too, 27 of 424 states fell by over 0.1 eV. This record's values include no such further random structures.", "To scale any error here, 0.1 eV is 6.7% of this crystal's gap in HSE06. The tests and other runs of ours that the methods' notes cite mostly used earlier builds of the programs."], "on r²SCAN+rVV10": ["Aligned by the mean electrostatic potential, HSE06's valence-band top lies 0.20 eV below r²SCAN+rVV10's, and its conduction-band bottom 0.18 eV above r²SCAN+rVV10's, whose gap is 1.12 eV with the supercell's settings. Unless it is said below, a deep level stays put while those edges move, so its depth changes by that edge's shift.", "With r²SCAN+rVV10, VASP also relaxed the states that are stable or nearly so in a larger supercell, of 114 atoms whose images lie 14.4 Å apart, and corrected them likewise. That changed their energies by +0.16 eV at 0. In that cell they and the perfect crystal were last relaxed with four k-points in place of one, which by itself changed their energies by up to 0.01 eV. The results include those changes, while the structures are the first cell's. Any other charge takes the change of the nearest one that was repeated. Counting from the valence-band top, the first cell alone gave no level in the gap. A still larger cell might move the formation energy by up to as much again, either way.", "The defect is neutral at every Fermi level, with no level in the gap.", "With the Fermi level at the valence-band top, the formation energy is 11.55 eV at a charge of +2 and 11.84 eV at +1. By these runs those charges are never stable, and in a larger cell the defect may not keep them.", "The supercell's shape and volume were held, and the strain around this Ar reaches its images, so the formation energies may be too high or too low.", "The chemical potentials rest on energies at 0 K in r²SCAN+rVV10, by our DFT code, of the elements, the host and any competing phases, each relaxed within its symmetry and searched for lower magnetic states in small cells. Those phases were picked from lists of known and predicted crystals by earlier calculations and learned potentials' estimates, so one may have been missed. Unmeasured cells that seem to be only the host with a little of the guest weren't counted."], "on HSE06": ["Our DFT code then relaxed the perfect cell and three of the defect's structures in HSE06, on the same lattice but without dispersion forces. The perfect cell's atoms moved by up to 0.01 Å, which gained 0.03 eV, and the defect's structures were given the same moves beforehand. The valence-band top and the gap of 1.51 eV are HSE06's by our DFT code for the crystal's own cell, whose atoms were relaxed likewise, but on a k-mesh and with its symmetry kept. That widened the gap by 0.01 eV.", "At each structure's end our DFT code searched for a lower electronic state, with the net spin free. The atoms were held in that search, so it can miss a state that is lower only once they have moved. For the states that count it found none more than 0.03 eV lower.", "With r²SCAN+rVV10, VASP also relaxed the states that are stable or nearly so in a larger supercell, of 114 atoms whose images lie 14.4 Å apart, and corrected them likewise. That changed their energies by +0.16 eV at 0. In that cell they and the perfect crystal were last relaxed with four k-points in place of one, which by itself changed their energies by up to 0.01 eV. HSE06 wasn't run in that cell, and its energies at those charges are given the same changes. Any other charge takes the change of the nearest one that was repeated.", "The defect is neutral at every Fermi level, with no level found in the gap. No positive state was found to be stable in the gap. No negative state was found to be stable in the gap.", "Counting from the valence-band top, the study from r²SCAN+rVV10's energies, in HSE06's gap of 1.50 eV on r²SCAN's structure, has no level in the gap.", "The defect's own relaxation in HSE06 gained 0.03 eV at +2, 0.02 eV at +1 and 0.01 eV at 0."], "on DD-RSH-CAM": ["Our DFT code then relaxed the perfect cell and three of the defect's structures in DD-RSH-CAM, on the same lattice but without dispersion forces. The perfect cell's atoms moved by up to 0.01 Å, which gained 0.02 eV, and the defect's structures were given the same moves beforehand. The valence-band top and the gap of 1.51 eV are DD-RSH-CAM's by our DFT code for the crystal's own cell, whose atoms were relaxed likewise, but on a k-mesh and with its symmetry kept. That widened the gap by 0.01 eV. DD-RSH-CAM's share of exact exchange falls from 100% at short range to 8% at long range, which is the inverse of the crystal's electronic permittivity, and is half way between at 0.4 Å. Where a band edge is made of d levels whose shell isn't full, DD-RSH-CAM's gap can be far too wide: by 1 to 3 eV in the monoxides from MnO to NiO (Liu et al., 2020, J. Phys.: Condens. Matter 32, 015502). In our tests it is 0.7 eV too wide in TiO₂, whose shell is empty, and in LiCoO₂, whose cobalt has no moment, it is 6.5 eV where HSE06 gives 4.2.", "At each structure's end our DFT code searched for a lower electronic state, with the net spin free. The atoms were held in that search, so it can miss a state that is lower only once they have moved. For the states that count it found none more than 0.03 eV lower.", "With r²SCAN+rVV10, VASP also relaxed the states that are stable or nearly so in a larger supercell, of 114 atoms whose images lie 14.4 Å apart, and corrected them likewise. That changed their energies by +0.16 eV at 0. In that cell they and the perfect crystal were last relaxed with four k-points in place of one, which by itself changed their energies by up to 0.01 eV. DD-RSH-CAM wasn't run in that cell, and its energies at those charges are given the same changes. Any other charge takes the change of the nearest one that was repeated.", "The defect is neutral at every Fermi level, with no level found in the gap. No positive state was found to be stable in the gap. No negative state was found to be stable in the gap.", "Counting from the valence-band top, the study from r²SCAN+rVV10's energies, in HSE06's gap of 1.5 eV, has no level in the gap.", "The defect's own relaxation in DD-RSH-CAM gained 0.02 eV at +2, 0.01 eV at +1 and 0.00 eV at 0."]}, "run_times": ["HSE06 single point, with a search for lower states, in our DFT code (54 atoms): 301 s on 8 vCPUs (AMD EPYC).", "HSE06 relaxation, with a search for lower states, in our DFT code, 4 runs (54 to 55 atoms): 198 to 1,253 s each on 8 vCPUs (AMD EPYC, Intel Xeon).", "HSE06 band edges of the host in our DFT code (6 atoms): 7 s on 16 vCPUs (AMD EPYC).", "HSE06 relaxation of the host's own cell in our DFT code (6 atoms): 26 s on 8 vCPUs (Intel Xeon).", "HSE06 band edges of the host in our DFT code (6 atoms): 41 s on 8 vCPUs (Intel Xeon).", "DD-RSH-CAM single point, with a search for lower states, in our DFT code (54 atoms): 548 s on 8 vCPUs (AMD EPYC).", "DD-RSH-CAM relaxation, with a search for lower states, in our DFT code, 4 runs (54 to 55 atoms): 205 to 1,614 s each on 8 vCPUs (AMD EPYC, Intel Xeon).", "DD-RSH-CAM band edges of the host in our DFT code (6 atoms): 7 s on 16 vCPUs (AMD EPYC).", "DD-RSH-CAM relaxation of the host's own cell in our DFT code (6 atoms): 17 s on 8 vCPUs (Intel Xeon).", "DD-RSH-CAM band edges of the host in our DFT code (6 atoms): 17 s on 8 vCPUs (AMD EPYC).", "HSE06 single point of a reference in our DFT code (1 atoms): 5 s on 8 vCPUs (AMD EPYC).", "r²SCAN+rVV10 single point, with a search for lower states, in our DFT code, 2 runs (54 to 55 atoms): 112 to 150 s each on 8 vCPUs (AMD EPYC, Intel Xeon).", "r²SCAN+rVV10 single point of a reference in our DFT code (1 atoms): 8 s on 8 vCPUs (AMD EPYC)."]}